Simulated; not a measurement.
{"formula": "K2Mn3F8", "space_group": "C2/m", "property": "band gap", "method": {"name": "HSE06, without phonons or spin–orbit coupling", "program": "dft"}, "notes": ["The least direct gap is taken within one spin.", "Excitations within a partly filled d shell can absorb light far below this gap.", "Coordinates of k are in the reciprocal axes of the conventional cell.", "The remaining notes are on the crystal's structure and ground state.", "r²SCAN+U can choose the wrong magnetic order, or give one to a crystal that really has none."], "caution": "The crystal's structure or ground state is in some doubt; see the notes after the results.", "structure": {"cell": {"a": 12.371, "b": 6.632, "c": 5.585, "beta": 110.02}, "sites": [["K", "4i", 0.2777, 0, 0.8362], ["Mn", "2a", 0, 0, 0], ["Mn", "4h", 0, 0.2597, 0.5], ["F", "4i", 0.0921, 0, 0.4069], ["F", "4i", 0.3966, 0, 0.5348], ["F", "8j", 0.0976, 0.2159, 0.8861]], "relaxed_in": "r²SCAN+U (U = 1.7 eV on Mn)", "starting_structure": "a calculated one from the Alexandria database"}, "values": {"band_gap_eV": 4.34, "gap_type": "indirect", "valence_top_at": "zone-boundary point k = (0, 0, 0.5)", "conduction_bottom_at": "Γ", "least_direct_gap_eV": 4.56, "least_direct_gap_at": "Γ", "sizes_of_the_largest_moments_within_atomic_spheres_μB": {"Mn": 4.26}}, "ground_state": {"method": "r²SCAN+U", "program": "dft", "energy_above_hull_meV_per_atom": 49, "band_gap_eV": 3.16, "magnetic_order": "ferromagnetic", "kind_of_order_is_decided_in_this_method": false}, "notes_on_the_results": {"notes": ["Both edges belong to the majority spin.", "The remaining notes are on the crystal's structure and ground state.", "The magnetic order is undecided, since the lowest states are too close to rank with confidence.", "The gap depends on the order: in r²SCAN+U and on the same k-points, another state, with opposed spins and no net moment, has a gap that is 0.23 eV wider."], "on_the_method": {"known_error": "We have no test on such salts of divalent manganese, and in our tests on ten ionic halides without moments, to which it gave 4 to 6 eV, HSE06 was 1.1 to 2.6 eV narrower than the measured band gap."}}, "run_times": {"this_property": ["HSE06 single point with band energies (13 atoms, 30 k-points, bands at 5 k-points, spin-polarised): 26 s on 16 vCPUs (AMD EPYC)."]}}